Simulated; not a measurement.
{"formula": "RbTcCl6", "space_group": "R-3m", "property": "orbital make-up of the electronic states", "method": {"name": "r²SCAN+rVV10, with Löwdin's projections of the states", "program": "our DFT code", "known_error": "In our tests on 61 crystals, our DFT code and VASP agreed within 0.05 eV on a centre and 1 point on a share nine times in ten, but another choice of orbitals often changes a share by 10 to 60% of itself, and typically moves a centre by 0.1 eV, or by 0.3 for an early metal's d and 0.7 for a metal's p."}, "notes": ["Our DFT code projects the states on free atoms' orbitals, made orthogonal by Löwdin's method, and our own script averages over energy, so counts and shares are approximate.", "A shell's centre is the mean energy of the middle 80% of its filled states, over all its element's atoms, and its marks are the means around their 10% and 90% points. Its count includes its share of the bonds, so a formally empty shell has one too.", "Energies are from the Fermi level, and states are counted down to −12 eV, or −17 for Rb 4p and Cl 3p. A shell may have gaps between its marks, so its centre is a mean and needn't be a level. Weight in a distant band can pull a mark far out, and the centre too.", "Densities of states are of both spins, and are converged to about 5%, except beside narrow peaks and in dips. Those at the Fermi level are averaged over about 0.1 eV, so beside a steep edge they take in its tail.", "The empty d shell of Rb isn't projected on, though those of Ca, Sr and Ba are. So the other atoms' figures take in part of that weight, and can read up to about a fifth higher than they would beside one of those three.", "The rest of the states lies in shells that aren't named, such as most elements' outer s, or in no orbital, as between the atoms. Most metals' empty p shells aren't projected on, so their neighbours' counts and shares take in part of that weight.", "These states are calculated without spin–orbit coupling, which would split Rb 4p.", "The remaining notes are on the crystal's structure and ground state.", "Without a U, r²SCAN+rVV10 can turn an insulating oxide or halide with moments into a metal.", "r²SCAN+rVV10 can give a metal moments that are too large, or that the real one lacks, and can choose the wrong order."], "caution": "The crystal's structure or ground state is in some doubt; see the notes after the results.", "values": {"filled_shells": {"Rb 4p": {"electrons_per_atom": 6.0, "centre_eV": -9.07, "lower_mark_eV": -9.1, "upper_mark_eV": -9.0}, "Tc 4d": {"electrons_per_atom": 5.0, "centre_eV": -3.44, "lower_mark_eV": -4.6, "upper_mark_eV": -0.3}, "Cl 3p": {"electrons_per_atom": 5.3, "centre_eV": -2.14, "lower_mark_eV": -4.3, "upper_mark_eV": -0.7}}, "states_at_the_fermi_level_per_eV_per_atom": 0.32, "mean_states_per_eV_per_atom_in_ranges_from_the_fermi_level": {"−1.5 to 0 eV": 1.15, "−0.3 to 0 eV": 0.66, "0 to 0.3 eV": 0.38, "0 to 1.5 eV": 0.18}, "shares_at_the_fermi_level_percent": {"Cl 3p": 58, "Tc 4d": 40, "the rest": 1}, "states_at_the_fermi_level_per_eV_per_atom_of_its_element": {"Tc 4d": 1.04, "Cl 3p": 0.25}}, "structure": {"cell": {"a": 9.231, "c": 8.499}, "sites": [["Rb", "3a", 0, 0, 0], ["Tc", "3b", 0, 0, 0.5], ["Cl", "18h", 0.1181, 0.8819, 0.658]], "relaxed_in": "r²SCAN+rVV10", "starting_structure": "a calculated one from the Alexandria database"}, "ground_state": {"method": "r²SCAN+rVV10", "program": "our DFT code", "energy_above_hull_meV_per_atom": 53, "magnetic_order": "ferromagnetic"}, "notes_on_the_results": {"notes": ["Within 1.5 eV of the Fermi level the density of states, per eV and atom and averaged over about 0.1 eV, is highest (2.06) at −0.85 eV. It stays above half of that from −1.93 to −0.63 eV, which reaches beyond those 1.5 eV. Unaveraged, it is under 0.002, as in a gap or a very light band, from about +0.38 to +1.18 eV.", "The remaining notes are on the crystal's structure and ground state.", "The Tc ions lie on a symmetry axis and, by a rough count from the net moment, may have their d level partly filled. Uniform strains that split it led to no clearly lower state, but no run started from a Jahn–Teller distortion that alternates from ion to ion. So r²SCAN+rVV10 could have missed a gap that needs such a distortion, or an order of the orbitals or charges."]}, "run_times": {"this_property": ["Our DFT code, r²SCAN+rVV10 single point with density of states (8 atoms, 6×6×6 k-mesh, 11×11×11 k-mesh for the density of states, spin-polarised): 30 s on 16 vCPUs (Intel Xeon)."]}}